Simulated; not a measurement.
{"formula": "CrNbF6", "space_group": "I4/mmm", "property": "magnetic ordering temperature, exchange couplings and magnons", "method": {"name": "r²SCAN+U (U = 1 eV on Cr) fit to collinear orders' energies, with a classical Monte Carlo", "program": "The DFT code and UppASD 6.0.2", "known_error": "On oxides and fluorides with a U it was mostly too low, and came within a quarter of the measured ordering temperature for 7 of 9 in our first test but only 1 of 11 in a second, where it gave 0.1 to 2 times the measured one, and it was far too high for a ferromagnetic iodide."}, "notes": ["The couplings are from the energies of collinear orders, with the relaxed crystal held. 14 runs were made, in cells of up to 32 atoms. The k-meshes have 36 to 125 points.", "The magnons are from linear spin-wave theory without anisotropy.", "The Curie–Weiss temperature is much rougher than an ordering temperature, and can have the wrong sign where couplings compete.", "A coupling's neighbours are the number of such pairs that an atom of its first site has, on average.", "With a U the couplings and magnons may still be too strong. Classical spins order too low, which can hide that in the temperature.", "The remaining notes are on the crystal's structure and ground state.", "A real form can lie above another if it is made at high pressure or temperature. DFT can also misrank two forms, as r²SCAN puts rutile above anatase, and hcp Co above bcc.", "r²SCAN+U can choose the wrong magnetic order, or give one to a crystal that really has none."], "caution": "The crystal's structure or ground state is in some doubt; see the notes after the results.", "values": {"neel_temperature_K": 77, "mean_field_temperature_K": 111, "curie_weiss_temperature_K": -41, "model_keeps_the_order": true, "magnon_bandwidth_meV": 56, "fastest_magnon_speed_km_per_s": 5.1, "slowest_magnon_speed_km_per_s": 3.4, "mean_spins_with_what_they_induce_μB": {"Cr": 4.0, "Nb": 1.0}, "chief_couplings": [{"pair": "Cr–Nb", "distance_Å": 4.0, "neighbours": 4, "spins": "opposed", "J_meV": -6.09}, {"pair": "Cr–Nb", "distance_Å": 4.29, "neighbours": 2, "spins": "parallel", "J_meV": 2.13}, {"pair": "Nb–Nb", "distance_Å": 5.66, "neighbours": 4, "spins": "parallel", "J_meV": -0.23}, {"pair": "Cr–Cr", "distance_Å": 5.87, "neighbours": 8, "spins": "opposed", "J_meV": -0.14}]}, "structure": {"cell": {"a": 5.659, "c": 8.59}, "sites": [["Cr", "2a", 0, 0, 0], ["Nb", "2b", 0, 0, 0.5], ["F", "4e", 0, 0, 0.2774], ["F", "8h", 0.2474, 0.2474, 0]], "relaxed_in": "r²SCAN+U (U = 1 eV on Cr)", "starting_structure": "a calculated one from the Materials Project"}, "ground_state": {"method": "r²SCAN+U", "program": "dft", "energy_above_hull_meV_per_atom": 41, "magnetic_order": "antiferromagnetic"}, "notes_on_the_results": {"notes": ["They are fitted to E = −Σ J e·e over pairs of unit vectors, so a positive J favours parallel spins. There are 7 couplings, out to 7.1 Å, which take in those of longer bonds. Of the couplings, 3 are too small to tell from none, and taken as none. The fit misses the energies by 0.12 meV per spin, where those energies span 29 meV per spin.", "All of one atom's couplings add up to: Cr +29.7, Nb +27.7 meV. In such a sum each counts as positive where it favours this order. In the model, parallel spins lie 25 meV per spin above this order, with the structure held.", "In the model this order is stable against every small turn, so no spiral, canting or other order lies lower.", "With the same couplings, quantum spins that all had one S would have mean-field and Curie–Weiss temperatures (S + 1)/S times as large as these classical ones. But the model's moments differ in size, and if the real spins do too, no such factor holds.", "The remaining notes are on the crystal's structure and ground state.", "Another structure of this formula, one built by analogy with a form of NbVF₆, in space group P-1, lies 9 meV per atom below the crystal.", "The crystal has moments on Nb, which has no U, and in our tests on such compounds the gap in r²SCAN+U was typically a third of HSE06's."]}, "run_times": {"this_property": ["r²SCAN+U single point, 12 runs (spin-polarised): from 6 s (8 atoms, 5×5×5 k-mesh) to 20 s (16 atoms, 72 k-points) on 4 vCPUs (AMD EPYC), summing to 2.9 min.", "r²SCAN+U single point, 2 runs (32 atoms, 36 k-points, spin-polarised): 24 to 27 s each on 16 vCPUs.", "UppASD, classical Heisenberg Monte Carlo temperature scan with the model's ground state and spin waves (4 spins and 24 couplings per cell, supercells of some thousands of spins): 24 s on 16 vCPUs (AMD EPYC).", "Together these used 31 vCPU-minutes."]}}